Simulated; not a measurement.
{"formula": "Zr5Co", "space_group": "Cm", "property": "relaxed structure and formation energy", "method": {"name": "r²SCAN", "program": "dft", "known_error": "On magnetic metals in our tests, it missed measured formation enthalpies by 0.08 eV per atom and volumes by 2% on average. Its competing phases and elements may have used any of our builds. Put on one zero, their energies agreed within 0.13 meV per atom in nine of ten, but about one magnetic run in fifty ended in another state."}, "notes": ["A learned potential took the relaxation's first steps, and DFT finished it. No distortion of lower symmetry was looked for, except any that an order of spins or orbitals brings, so the crystal may be unstable against one.", "The hull is built from a list of measured and predicted phases of these elements, in the same method. Most of those were relaxed by a learned potential and then loosely by DFT, which in a few left the potential's cell as it was.", "In our tests the cohesive energies of 22 transition metals missed by 0.4 eV per atom on average, and a compound carries its elements' errors in proportion.", "The states at the Fermi level are averaged over about 0.1 eV.", "A label such as Zr1 counts that element's sites, in the structure's order.", "The formation energy is relative to ω-Zr (lower in r²SCAN than its usual form) and ferromagnetic fcc Co (lower in r²SCAN than its usual form).", "Our list of phases has no other structure of this formula, so none was compared.", "r²SCAN puts the magnetic metals Cr, Fe and Co too low in energy beside many of their compounds, so one that has been made can seem unstable, most of all where that element is among its competing phases. In our tests, the formation energies of CoSb, Co₂P, Zr₂Co, HfCo₂, FeGe, FeSi and Cr₃Si lay about 0.1 to 0.2 eV per atom above measured ones, but those of Pt's alloys with Cr or Fe (CrPt₃, FePt, FePt₃ and Fe₃Pt) lay about as far below.", "r²SCAN can give a metal moments that are too large, or that the real one lacks, and can choose the wrong order."], "structure": {"cell": {"a": 10.856, "b": 3.204, "c": 7.67, "beta": 108.29}, "sites": [["Zr", "2a", 0, 0, 0], ["Zr", "2a", 0.0423, 0, 0.4142], ["Zr", "2a", 0.2955, 0, 0.1575], ["Zr", "2a", 0.3671, 0, 0.63], ["Zr", "2a", 0.6709, 0, 0.7803], ["Co", "2a", 0.7254, 0, 0.3778]], "relaxed_in": "r²SCAN", "before_relaxation": {"source": "a calculated one from the Alexandria database", "space_group": "Cm", "cell": {"a": 10.8, "b": 3.227, "c": 7.643, "beta": 107.85}, "sites": [["Zr", "2a", 0, 0, 0], ["Zr", "2a", 0.0469, 0, 0.4158], ["Zr", "2a", 0.2974, 0, 0.1595], ["Zr", "2a", 0.3714, 0, 0.6318], ["Zr", "2a", 0.6749, 0, 0.7824], ["Co", "2a", 0.7325, 0, 0.3835]]}}, "values": {"formation_energy_eV_per_atom": -0.02, "energy_above_hull_meV_per_atom": 86, "cohesive_energy_eV_per_atom": 5.55, "band_gap_eV": 0.0, "states_at_fermi_level_per_eV_per_atom": 1.11, "unenhanced_sommerfeld_coefficient_mJ_per_K2_per_mol_of_atoms": 2.61, "density_g_per_cm3": 6.75, "volume_Å3_per_atom": 21.11, "magnetic_order": "antiferromagnetic", "kind_of_order_is_decided_in_this_method": true, "net_moment_μB_per_formula_unit": 0.0, "dimensions_of_bonding": 3, "is_polar": true, "nearest_neighbours_Å": {"Zr–Co": 2.61, "Zr–Zr": 3.05}, "neighbours": {"Zr1": "11 Zr at 3.05 to 3.44 Å and 2 Co at 3.54 Å", "Zr2": "3 Co (2 at 2.64 and 1 at 3.36 Å, the nearest two 75° apart) and 10 Zr at 3.06 to 3.39 Å", "Zr3": "2 Co at 2.61 Å (76° apart) and 10 Zr at 3.05 to 3.46 Å", "Zr4": "2 Co at 2.61 Å (76° apart) and 11 Zr at 3.13 to 3.46 Å", "Zr5": "12 Zr at 3.13 to 3.44 Å and 1 Co at 3.32 Å", "Co": "10 Zr (6 at 2.61 to 2.64 and 4 at 3.32 to 3.54 Å) and 2 Co at 3.20 Å"}, "lowest_mixture_of_other_formulas": [{"formula": "Zr", "share_of_atoms": 0.667}, {"formula": "ZrCo", "space_group": "Pm-3m", "share_of_atoms": 0.333, "formation_energy_eV_per_atom": -0.318, "structure_is_from": "the Materials Project"}], "energy_above_that_mixture_meV_per_atom": 86}, "run_times": {"relaxation_and_ground_state": ["The learned potential PET-OMat, first guess at the structure, which DFT may not use (6 atoms): 6 s on 4 vCPUs (AMD EPYC).", "r²SCAN single point, 5 runs (6 atoms): from 13 s (288 k-points, light settings) to 39 s (810 k-points) on 4 vCPUs (AMD EPYC), summing to 2.1 min.", "r²SCAN single point, 10 runs (spin-polarised): from 18 s (12 atoms, 144 k-points, light settings) to 80 s (24 atoms, 72 k-points, light settings) on 16 vCPUs (AMD EPYC), summing to 7.5 min.", "r²SCAN relaxation, 4 runs: from 18 s (6 atoms, 375 k-points, 6 steps) to 2.7 min (12 atoms, 168 k-points, spin-polarised, 11 steps) on 16 vCPUs (AMD EPYC), summing to 5.3 min.", "r²SCAN single point with band energies (12 atoms, 405 k-points, bands at 261 k-points, spin-polarised): 1.9 min on 16 vCPUs (AMD EPYC).", "Together these used 4.1 vCPU-hours."]}}